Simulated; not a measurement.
{"formula": "Zr3TiO8", "space_group": "I-42m", "property": "point defect", "of": {"defect": "Mn on Zr's site", "site": ["Zr", "4d", 0, 0.5, 0.25]}, "method": {"name": "HSE06 supercell at one k-point, with the atoms held where r²SCAN left them after a search in PBEsol, and corrected for its size", "program": "VASP 6.6.1, with our DFT code for the band gap and the permittivities, and pydefect 0.10.1 for the correction", "known_error": "Twelve levels of V to Ni in five semiconductors, none an oxide or halide, lay 0.2 eV too near the valence band on average and up to 0.75."}, "notes": ["VASP then ran HSE06 on six of the defect's structures and on the perfect cell, with the atoms held. Those are the states that were stable in r²SCAN or might become so, and the hybrid hasn't tested any other charge. The valence-band top is the perfect cell's highest level, moved by r²SCAN's step from its k-point to the true top, and the gap of 5.1 eV is HSE06's by our DFT code.", "Only the nearest neighbours are listed, so longer bonds may be left out.", "In such a compound of Ti, HSE06's gap may be too wide as well as too narrow, and the levels' depths err with it.", "The remaining notes are on the crystal's structure and ground state.", "In a wide-gap oxide of Ti, V, Nb, Ta, Mo or W, the gap in r²SCAN is typically 0 to 15% below the measured edge of absorption, by our tests."], "caution": "Some of these results are doubtful; see the notes after them.", "values": {"host_band_gap_eV": 5.13, "stable_charges": [2, 1, 0, -1, -2], "transition_levels": [{"charges": "+2/+1", "above_valence_band_eV": 0.3, "below_conduction_band_eV": 4.83}, {"charges": "+1/0", "above_valence_band_eV": 0.98, "below_conduction_band_eV": 4.15}, {"charges": "0/-1", "above_valence_band_eV": 1.79, "below_conduction_band_eV": 3.34}, {"charges": "-1/-2", "above_valence_band_eV": 2.51, "below_conduction_band_eV": 2.62}]}, "structure": {"cell": {"a": 5.041, "c": 10.462}, "sites": [["Zr", "2a", 0, 0, 0], ["Zr", "4d", 0, 0.5, 0.25], ["Ti", "2b", 0, 0, 0.5], ["O", "8i", 0.2073, 0.2073, 0.1572], ["O", "8i", 0.2222, 0.2222, 0.4085]], "relaxed_in": "r²SCAN", "starting_structure": "a calculated one from the Materials Project"}, "ground_state": {"method": "r²SCAN", "program": "our DFT code", "energy_above_hull_meV_per_atom": 22, "magnetic_order": "none"}, "notes_on_the_results": {"notes": ["Charges from +3 to −3 were calculated, in a supercell of 60 atoms whose images lie 9.5 Å apart. There, at one mean-value k-point, away from Γ, VASP relaxed 38 defect structures with PBEsol, and then, with r²SCAN, the best at each charge that the defect held. A relaxation stops, often at its first step in the second functional, once it is predicted to gain under 4 meV more in the first or 8 meV in the second, and that gain is counted. One that runs out of steps may have up to 50 meV left. The size correction (after Kumagai and Oba) uses a static permittivity of 18 to 49 by axis. Of two sites it is on the one that is lowest at a charge of +3, by 2.90 eV in PBEsol. Its other charges were started only there, and on another site its levels may differ.", "As the Fermi level rises through the gap, the defect's charge goes from +2 to +1, then 0, then −1, then −2. (+2/+1) lies 0.30 eV above the valence-band top and 4.83 eV below the conduction-band bottom. (+1/0) lies 0.98 eV above the valence-band top and 4.15 eV below the conduction-band bottom. (0/−1) lies 1.79 eV above the valence-band top and 3.34 eV below the conduction-band bottom. (−1/−2) lies 2.51 eV above the valence-band top and 2.62 eV below the conduction-band bottom.", "Counting from the valence-band top, the study from r²SCAN's energies, in the same gap, has (+3/+2) at 0.61 eV; (+2/+1) at 0.89 eV; (+1/0) at 1.44 eV; (0/−1) at 2.40 eV; (−1/−2) at 2.87 eV.", "At a charge of +2, with one unpaired electron and 81% of the atoms' spin on one Mn, it has 4 O at 1.67 Å, where Zr had 8 O at 2.05 to 2.44 Å (of which 4 O are now 2.79 Å away). At a charge of +1, with two unpaired electrons and 96% of the atoms' spin on one Mn, it has 4 O at 1.72 Å, where Zr had 8 O at 2.05 to 2.44 Å (of which 4 O are now 2.77 Å away). At a charge of 0, with three unpaired electrons and 93% of the atoms' spin on one Mn, it has 6 O at 1.84 to 2.07 Å, where Zr had 8 O at 2.05 to 2.44 Å (of which 2 O are now 3.08 Å away), and lies 0.3 Å off the site. At a charge of −1, with four unpaired electrons and 96% of the atoms' spin on one Mn, it has 6 O at 1.86 to 2.23 Å, where Zr had 8 O at 2.05 to 2.44 Å (of which 2 O are now 3.01 Å away), and lies 0.3 Å off the site. At a charge of −2, with five unpaired electrons and 96% of the atoms' spin on one Mn, it has 8 O at 2.06 to 2.61 Å, where Zr had 8 O at 2.05 to 2.44 Å.", "At a charge of +3, HSE06 leaves a force of 1.3 eV/Å, net of any in the perfect cell, on an atom of a localised state that misses being stable by 0.07 eV, so that state might gain up to some tenths of an eV by relaxing.", "Where Mn has a partly filled d or f shell, its levels are less sure, since its structures and spins are r²SCAN's, and a hybrid too can misplace such a shell. That near the valence-band top, and at so high a charge, (+2/+1) may not lie in the gap at all, given the error of the correction for the cell's size."]}, "run_times": {"this_property": ["Our DFT code, r²SCAN single point (12 atoms, 75 k-points): 4 s on 4 vCPUs (AMD EPYC 9R45).", "Our DFT code, HSE06 single point with band energies (12 atoms, 75 k-points, bands at 6 k-points): 58 s on 16 vCPUs (AMD EPYC).", "Our DFT code, r²SCAN single point with band energies (12 atoms, 147 k-points, bands at 4 k-points): 7 s on 4 vCPUs (AMD EPYC).", "Our DFT code, r²SCAN DFPT Γ-point phonons, permittivity and Born charges with their ground state (12 atoms, 75 k-points, further k-points of its own for the field's response): 16 s on 16 vCPUs (Intel Xeon).", "pydefect, finite-size charge corrections, 44 runs: 2 to 3 s each on 4 vCPUs (AMD EPYC), summing to 1.7 min.", "Its runs, timed or not, include those on the perfect crystal, and the semilocal search for the defect's structures."]}}